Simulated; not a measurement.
{"formula": "Cs2TlMnCl6", "space_group": "Fm-3m", "property": "magnetic ground state among collinear orders", "method": {"name": "r²SCAN+U+rVV10 (U = 1.7 eV on Mn)", "program": "dft", "known_error": "On oxides and halides with a U in our tests, it told rightly whether a magnet has a net moment or is an antiferromagnet in 158 of 184, missed measured ordered moments by 0.3 μB on average, and gave an order to 10 of 11 that really have none. Its competing phases and elements may have used any of our builds. Put on one zero, their energies agreed within 0.13 meV per atom in nine of ten, but about one magnetic run in fifty ended in another state."}, "notes": ["The moments are spins alone, and a site's is that within a sphere whose radius is about 0.4 of its atom's shortest bond.", "The values with spin–orbit coupling rest on a further run, with no atom moved and the spins started along c. All the others leave it out."], "caution": "Some of these results are doubtful; see the notes after them.", "structure": {"cell": {"a": 10.568}, "sites": [["Cs", "8c", 0.25, 0.25, 0.25], ["Tl", "4a", 0, 0, 0], ["Mn", "4b", 0.5, 0.5, 0.5], ["Cl", "24e", 0.2665, 0, 0]], "relaxed_in": "r²SCAN+U+rVV10 (U = 1.7 eV on Mn)", "starting_structure": "a calculated one from the Alexandria database"}, "values": {"magnetic_order": "antiferromagnetic", "kind_of_order_is_decided_in_this_method": true, "net_moment_μB_per_formula_unit": 0.0, "site_moments_μB": {"Tl": [0.06, -0.06], "Mn": [4.27, -4.27]}, "with_spin_orbit": {"sizes_of_spin_moments_μB": {"Mn": 4.27}}, "without_it_on_the_same_k_points": {"sizes_of_spin_moments_μB": {"Mn": 4.27}}, "list_of_orders": [{"order": "the ground state's order (spins opposed in 2/3 of the Mn–Mn pairs at 7.47 Å)", "energy_meV_per_magnetic_atom": -8.6}, {"order": "parallel spins", "energy_meV_per_magnetic_atom": 0}, {"order": "spins opposed in half of the Mn–Mn pairs at 7.47 Å", "energy_meV_per_magnetic_atom": 4.3}]}, "ground_state": {"method": "r²SCAN+U+rVV10", "program": "dft", "energy_above_hull_meV_per_atom": 33}, "notes_on_the_results": {"notes": ["By their coarse meshes of k-points, the list's energies can be several meV off.", "Spins are opposed in 2/3 of the Mn–Mn pairs at 7.47 Å and in none at 10.57 Å. The spins form alternating (100) layers, 5.3 Å apart. With its spins parallel, the net moment is 4.23 μB per formula unit, which counts the spin outside the spheres too.", "This is the lowest state found from seven collinear starts. The list's distances and energies, per Mn, are from rougher runs with fewer k-points, on the structure relaxed from parallel spins. With the two compared states relaxed and with the full k-points, this state lies 8.9 meV per Mn below parallel spins.", "In its magnetic order, a distortion strains the crystal by up to 0.2%, which is averaged out in the structure that is given.", "The electrons with a U may settle in several states, and this is the lowest that a search found in this cell.", "The crystal comes out as a metal with its U, which suits insulators: a U favours moments, and an order of charges or orbitals that would open a gap can be missed."]}}